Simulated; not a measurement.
{"series": "one dangling bond's passivants (at H106, a dangling bond on Si, backed by three Si) in a stack of HfO₂/SiO₂ on Si(001) (model 2), by the passivant", "what_changes": "the passivant", "about": "These values are gathered from the members' own records, and the series may have further members that aren't given here. A pair of members is compared in the methods that have both. The methods disagree on it if two put it in opposite orders, each by more than any stated margin, and it's otherwise too close to tell if one is within that margin. Signs are counted likewise. A percentage is null where the mean size is within the margin. Agreement between methods doesn't show that they're right.", "quantities": [{"quantity": "the binding energy against the free atoms or radicals, in eV, with the Fermi level at mid-gap in Si", "methods_and_checks": ["Plane-wave PAW DFT, with waves that fade out about a cutoff of 510 eV and end at 561, the one k-point (¼, ¼, ¼) and 0.01 eV of Gaussian smearing. The meta-GGA r²SCAN and the screened hybrid HSE06 each relaxed all the atoms, at a fixed lattice. The learned potential PET-MAD proposed the forms. Each defect is in its lowest held charge, and a group such as OH is whole unless a note says otherwise. A layer's band edges are calculated apart, in the same functional on a k-mesh, and lined up by the potential at its inner atoms. They are the bulk material's, and lack a thin layer's confinement, though a monolayer's are those of the lone sheet. A crystal's have r²SCAN's shift from spin–orbit coupling, which nothing else has, and a glass's lie in the tails of its bands. Against 10 measured activation energies of H₂'s reaction with dangling bonds and of the H's loss, with zero-point terms, HSE06 was 0.35 eV off on average (16% of their size). That missed our marks, but beat predicting no change between like cases. The others' mean misses were: HISS 0.36 eV (17%), r²SCAN 0.39 eV (18%). At the Si and Ge of a channel, its barriers counted from H₂ in the gas were on average 0.33 eV too low (21%), and its energies to free an H atom 0.48 eV too high (18%). Some of the measured barriers count from H₂ dissolved in the oxide, which could move that first error by 0.1 eV (6%) either way. Those are all in Si, SiGe, SiC or SiO₂, and no other material's, passivant's or step's energy was checked. r²SCAN's anharmonic X–H stretches were on average 2.6% from 12 measured ones, some of them on free surfaces. That failed our check, as it did no better between like cases than predicting no change. Against 10 measured levels of dangling bonds at Si and SiC under SiO₂, HSE06 was 0.58 eV off on average (28% of the gap). That failed our check, as it did no better between like cases than predicting no change. On Si its +1/0 levels were on average 0.31 eV too low (28%), and its 0/−1 levels 0.13 eV too high (12%). On SiC those of a C adatom over a second-layer C, which may not be the measured centre, were 2.01 eV too high (62%). Against 46 measured levels of main-group defects in bulk crystals, placed in the middle of such stacks' channels, HSE06 gave a value for 43, and was 0.13 eV off on average (7% of the gap). That missed our marks, but beat predicting no change between like cases. Against 24 measured levels of transition metals placed likewise, HSE06 was 0.18 eV off on average (13% of the gap). That passed our check. Against 9 measured levels in insulators, which are less surely assigned, HSE06 gave a value for 7, and was 0.54 eV off on average (8% of the insulator's calculated gap), mostly too low. That missed our marks, but beat predicting no change between like cases. Against 36 measured valence offsets at insulators, HSE06 was 0.73 eV off on average (36% of their size), mostly too low. That missed our marks, but beat predicting no change between like cases. HSE06's isotropic hyperfine couplings were a median of 22% from 9 measured ones. That missed our marks, but beat predicting no change between like cases. For HfO₂/SiO₂ on Si(001) (model 2), the HSE06 barrier for holes from Si into amorphous SiO₂, as a mean over its interfaces, is 0.63 eV (14%) under the median of 4 laboratories' measurements. For HfO₂/SiO₂ on Si(001) (model 2), the HSE06 barrier for holes from amorphous HfO₂ into amorphous SiO₂, as a mean over its interfaces, is 0.32 eV (32%) under the median of 2 laboratories' measurements. For HfO₂/SiO₂ on Si(001) (model 2), the HSE06 barrier for electrons from the valence edge of Si into amorphous SiO₂, as a mean over its interfaces, is 0.60 eV (14%) under the median of 2 laboratories' measurements. On HfO₂/SiO₂ on Si(001) (model 2): The disorder of so small a cell leaves a built-in field of about 0.6 V/nm in the film, in HSE06, which shifts its levels with depth."], "members": [{"member": "F", "note": "The stack was built round an H atom at this site, so a larger passivant may have less room than one that was there as the insulator grew.", "HSE06": 5.69, "HISS": 5.8, "r²SCAN": 5.82}, {"member": "H", "HSE06": 3.45, "HISS": 3.51, "r²SCAN": 3.46}], "agreement": {"margin": 0.05, "all methods": {"on_each_member's_sign": {"agree": 2, "disagree": 0}, "on_each_pair's_order": {"agree": 1, "disagree": 0}}, "HISS against HSE06": {"on_each_member's_sign": {"agree": 2, "disagree": 0}, "on_each_pair's_order": {"agree": 1, "disagree": 0}, "mean_difference": 0.085, "mean_absolute_difference_as_percent_of_the_mean_size": 1.9, "mean_absolute_difference_in_changes_between_members_as_percent_of_their_mean_size": 2.2}, "r²SCAN against HSE06": {"on_each_member's_sign": {"agree": 2, "disagree": 0}, "on_each_pair's_order": {"agree": 1, "disagree": 0}, "mean_difference": 0.07, "mean_absolute_difference_as_percent_of_the_mean_size": 1.5, "mean_absolute_difference_in_changes_between_members_as_percent_of_their_mean_size": 5.4}}}, {"quantity": "the energy that passivation takes up, in eV, with atoms exchanged with their elements and the Fermi level at mid-gap in Si", "methods_and_checks": ["Plane-wave PAW DFT, with waves that fade out about a cutoff of 510 eV and end at 561, the one k-point (¼, ¼, ¼) and 0.01 eV of Gaussian smearing. The meta-GGA r²SCAN and the screened hybrid HSE06 each relaxed all the atoms, at a fixed lattice. The learned potential PET-MAD proposed the forms. Each defect is in its lowest held charge, and a group such as OH is whole unless a note says otherwise. A layer's band edges are calculated apart, in the same functional on a k-mesh, and lined up by the potential at its inner atoms. They are the bulk material's, and lack a thin layer's confinement, though a monolayer's are those of the lone sheet. A crystal's have r²SCAN's shift from spin–orbit coupling, which nothing else has, and a glass's lie in the tails of its bands. Against 10 measured activation energies of H₂'s reaction with dangling bonds and of the H's loss, with zero-point terms, HSE06 was 0.35 eV off on average (16% of their size). That missed our marks, but beat predicting no change between like cases. The others' mean misses were: HISS 0.36 eV (17%), r²SCAN 0.39 eV (18%). At the Si and Ge of a channel, its barriers counted from H₂ in the gas were on average 0.33 eV too low (21%), and its energies to free an H atom 0.48 eV too high (18%). Some of the measured barriers count from H₂ dissolved in the oxide, which could move that first error by 0.1 eV (6%) either way. Those are all in Si, SiGe, SiC or SiO₂, and no other material's, passivant's or step's energy was checked. r²SCAN's anharmonic X–H stretches were on average 2.6% from 12 measured ones, some of them on free surfaces. That failed our check, as it did no better between like cases than predicting no change. Against 10 measured levels of dangling bonds at Si and SiC under SiO₂, HSE06 was 0.58 eV off on average (28% of the gap). That failed our check, as it did no better between like cases than predicting no change. On Si its +1/0 levels were on average 0.31 eV too low (28%), and its 0/−1 levels 0.13 eV too high (12%). On SiC those of a C adatom over a second-layer C, which may not be the measured centre, were 2.01 eV too high (62%). Against 46 measured levels of main-group defects in bulk crystals, placed in the middle of such stacks' channels, HSE06 gave a value for 43, and was 0.13 eV off on average (7% of the gap). That missed our marks, but beat predicting no change between like cases. Against 24 measured levels of transition metals placed likewise, HSE06 was 0.18 eV off on average (13% of the gap). That passed our check. Against 9 measured levels in insulators, which are less surely assigned, HSE06 gave a value for 7, and was 0.54 eV off on average (8% of the insulator's calculated gap), mostly too low. That missed our marks, but beat predicting no change between like cases. Against 36 measured valence offsets at insulators, HSE06 was 0.73 eV off on average (36% of their size), mostly too low. That missed our marks, but beat predicting no change between like cases. HSE06's isotropic hyperfine couplings were a median of 22% from 9 measured ones. That missed our marks, but beat predicting no change between like cases. For HfO₂/SiO₂ on Si(001) (model 2), the HSE06 barrier for holes from Si into amorphous SiO₂, as a mean over its interfaces, is 0.63 eV (14%) under the median of 4 laboratories' measurements. For HfO₂/SiO₂ on Si(001) (model 2), the HSE06 barrier for holes from amorphous HfO₂ into amorphous SiO₂, as a mean over its interfaces, is 0.32 eV (32%) under the median of 2 laboratories' measurements. For HfO₂/SiO₂ on Si(001) (model 2), the HSE06 barrier for electrons from the valence edge of Si into amorphous SiO₂, as a mean over its interfaces, is 0.60 eV (14%) under the median of 2 laboratories' measurements. On HfO₂/SiO₂ on Si(001) (model 2): The disorder of so small a cell leaves a built-in field of about 0.6 V/nm in the film, in HSE06, which shifts its levels with depth."], "members": [{"member": "F", "note": "The stack was built round an H atom at this site, so a larger passivant may have less room than one that was there as the insulator grew.", "HSE06": -4.92, "HISS": -5.15, "r²SCAN": -4.96}, {"member": "H", "HSE06": -1.18, "HISS": -1.24, "r²SCAN": -1.13}], "agreement": {"margin": 0.05, "all methods": {"on_each_member's_sign": {"agree": 2, "disagree": 0}, "on_each_pair's_order": {"agree": 1, "disagree": 0}}, "HISS against HSE06": {"on_each_member's_sign": {"agree": 2, "disagree": 0}, "on_each_pair's_order": {"agree": 1, "disagree": 0}, "mean_difference": -0.145, "mean_absolute_difference_as_percent_of_the_mean_size": 4.8, "mean_absolute_difference_in_changes_between_members_as_percent_of_their_mean_size": 4.5}, "r²SCAN against HSE06": {"on_each_member's_sign": {"agree": 2, "disagree": 0}, "on_each_pair's_order": {"agree": 1, "disagree": 0}, "mean_difference": 0.005, "mean_absolute_difference_as_percent_of_the_mean_size": 1.5, "mean_absolute_difference_in_changes_between_members_as_percent_of_their_mean_size": 2.4}}}]}